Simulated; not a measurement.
{"formula": "Cs2MoO4", "space_group": "Pnma", "property": "electronic permittivity and Born charges", "method": {"name": "HSE06 perturbation theory, with the ions held, on the structure from r²SCAN", "program": "dft", "known_error": "In our tests of HSE06 on 19 crystals without moments, the electronic permittivity was typically 2% from the measured one, and at worst 35% too low."}, "notes": ["The indices and the reflectance, at normal incidence, hold well below the gap and above the vibrations, and the polarisability is by Clausius and Mossotti's relation. A single permittivity is a mean over directions, and the single index and the reflectance follow from the mean electronic permittivity. The principal indices are listed lowest first, and the birefringence is their spread.", "Tensors have x along a and y in the plane of a and b, and a Born tensor is that of the atom at its site's listed position, with a row for each direction of the field. An element's sites are numbered in the structure's order.", "The structure's stability wasn't tested in HSE06.", "The remaining notes are on the crystal's structure and ground state.", "In a wide-gap oxide of Ti, V, Nb, Ta, Mo or W, the gap in r²SCAN is typically 0 to 15% below the measured edge of absorption, by our tests."], "structure": {"cell": {"a": 8.543, "b": 6.539, "c": 11.626}, "sites": [["Cs", "4c", 0.0101, 0.25, 0.2058], ["Cs", "4c", 0.3299, 0.25, 0.9152], ["Mo", "4c", 0.2745, 0.25, 0.5785], ["O", "4c", 0.206, 0.25, 0.4344], ["O", "4c", 0.4811, 0.25, 0.5811], ["O", "8d", 0.2028, 0.0281, 0.6482]], "relaxed_in": "r²SCAN", "starting_structure": "a calculated one from the Materials Project"}, "values": {"electronic_permittivity": 2.67, "refractive_index": 1.63, "principal_refractive_indices": [1.625, 1.636, 1.638], "birefringence": 0.013, "reflectance_below_the_gap": 0.058, "electronic_polarisability_Å3_per_formula_unit": 13.8, "electronic_permittivity_tensor": [[2.68, 0, 0], [0, 2.68, 0], [0, 0, 2.64]], "born_charges_e": [{"site": "Cs1", "mean": 1.43, "tensor": [[1.39, 0, 0], [0, 1.39, 0], [-0.02, 0, 1.5]]}, {"site": "Cs2", "mean": 1.34, "tensor": [[1.48, 0, -0.04], [0, 1.35, 0], [0.01, 0, 1.21]]}, {"site": "Mo", "mean": 3.46, "tensor": [[3.49, 0, -0.07], [0, 3.55, 0], [0.02, 0, 3.34]]}, {"site": "O1", "mean": -1.56, "tensor": [[-1.12, 0, -0.58], [0, -0.95, 0], [-0.54, 0, -2.63]]}, {"site": "O2", "mean": -1.51, "tensor": [[-2.94, 0, 0.03], [0, -0.77, 0], [-0.02, 0, -0.82]]}, {"site": "O3", "mean": -1.58, "tensor": [[-1.15, -0.52, 0.34], [-0.56, -2.29, 0.78], [0.27, 0.75, -1.3]]}]}, "ground_state": {"method": "r²SCAN", "program": "dft", "energy_above_hull_meV_per_atom": 0, "magnetic_order": "none"}, "run_times": {"this_property": ["HSE06 single point (28 atoms, 4 k-points): 54 s on 16 vCPUs (Intel Xeon).", "HSE06 DFPT permittivity and Born charges with their ground state (28 atoms, 4 k-points, further k-points of its own for the field's response): 86 s on 16 vCPUs (Intel Xeon).", "Together these used 37 vCPU-minutes."]}}